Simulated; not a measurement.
{"formula": "C10H8Br4N2Pt", "space_group": "Pc", "property": "electric field gradients and quadrupole couplings", "method": {"name": "r²SCAN+rVV10", "program": "dft", "known_error": "In our tests on 74 crystals, 83 quadrupole couplings of various elements lay typically 10% from the measured ones, and within 25% four times in five, though small ones can be far off."}, "notes": ["The gradients are for atoms at rest. Vzz is the tensor's principal value of largest size. A coupling is the size of eQVzz/h, for the isotope's tabulated quadrupole moment Q (Stone, IAEA, INDC(NDS)-0833, 2021). A site's number counts its element's sites in the structure's order.", "Spin–orbit coupling is left out, which can move the gradients at and beside Pt. In our tests it moved some heavy elements' by next to nothing, and Bi's in Bi₂Se₃ by over half.", "Our tests had no ²H, and no ¹⁴N in a molecule. Where water or a CH₃, NH₃ or NH₄ group turns, a measured coupling is an average, and can be far smaller.", "The remaining notes are on the crystal's structure and ground state.", "In a crystal of molecules, the gap in r²SCAN+rVV10 was typically 35 to 45% narrower than by G₀W₀ in our tests."], "caution": "Some of these results are doubtful; see the notes after them.", "values": {"sites": {"N1": {"Vzz_1e21_V_per_m2": 1.79, "asymmetry": 0.82, "isotope": "14N", "quadrupole_coupling_size_MHz": 0.885, "highest_NQR_line_MHz": 0.846}, "N2": {"Vzz_1e21_V_per_m2": 1.8, "asymmetry": 0.9, "isotope": "14N", "quadrupole_coupling_size_MHz": 0.89, "highest_NQR_line_MHz": 0.868}, "H1": {"Vzz_1e21_V_per_m2": 2.84, "asymmetry": 0.05, "isotope": "2H", "quadrupole_coupling_size_MHz": 0.196, "highest_NQR_line_MHz": 0.15}, "H2": {"Vzz_1e21_V_per_m2": 2.83, "asymmetry": 0.05, "isotope": "2H", "quadrupole_coupling_size_MHz": 0.196, "highest_NQR_line_MHz": 0.149}, "H3": {"Vzz_1e21_V_per_m2": 2.79, "asymmetry": 0.04, "isotope": "2H", "quadrupole_coupling_size_MHz": 0.193, "highest_NQR_line_MHz": 0.147}, "H4": {"Vzz_1e21_V_per_m2": 2.79, "asymmetry": 0.03, "isotope": "2H", "quadrupole_coupling_size_MHz": 0.193, "highest_NQR_line_MHz": 0.146}, "H5": {"Vzz_1e21_V_per_m2": 2.81, "asymmetry": 0.08, "isotope": "2H", "quadrupole_coupling_size_MHz": 0.194, "highest_NQR_line_MHz": 0.149}, "H6": {"Vzz_1e21_V_per_m2": 2.82, "asymmetry": 0.07, "isotope": "2H", "quadrupole_coupling_size_MHz": 0.195, "highest_NQR_line_MHz": 0.15}, "H7": {"Vzz_1e21_V_per_m2": 2.71, "asymmetry": 0.07, "isotope": "2H", "quadrupole_coupling_size_MHz": 0.187, "highest_NQR_line_MHz": 0.144}, "H8": {"Vzz_1e21_V_per_m2": 2.7, "asymmetry": 0.07, "isotope": "2H", "quadrupole_coupling_size_MHz": 0.187, "highest_NQR_line_MHz": 0.143}, "Pt": {"Vzz_1e21_V_per_m2": null}, "C1": {"Vzz_1e21_V_per_m2": 3.13, "asymmetry": 0.18}, "C2": {"Vzz_1e21_V_per_m2": 3.27, "asymmetry": 0.19}, "C3": {"Vzz_1e21_V_per_m2": -2.45, "asymmetry": 0.46}, "C4": {"Vzz_1e21_V_per_m2": -2.47, "asymmetry": 0.53}, "C5": {"Vzz_1e21_V_per_m2": 4.28, "asymmetry": 0.09}, "C6": {"Vzz_1e21_V_per_m2": 4.5, "asymmetry": 0.16}, "C7": {"Vzz_1e21_V_per_m2": 3.34, "asymmetry": 0.31}, "C8": {"Vzz_1e21_V_per_m2": 3.18, "asymmetry": 0.31}, "C9": {"Vzz_1e21_V_per_m2": -3.49, "asymmetry": 0.84}, "C10": {"Vzz_1e21_V_per_m2": -3.5, "asymmetry": 0.83}, "Br1": {"Vzz_1e21_V_per_m2": 59.9, "asymmetry": 0.05, "Vzz_axis": "towards a neighbouring Pt", "isotope": "79Br", "quadrupole_coupling_size_MHz": 447, "highest_NQR_line_MHz": 224}, "Br2": {"Vzz_1e21_V_per_m2": 59.1, "asymmetry": 0.03, "Vzz_axis": "towards a neighbouring Pt", "isotope": "79Br", "quadrupole_coupling_size_MHz": 441, "highest_NQR_line_MHz": 220}, "Br3": {"Vzz_1e21_V_per_m2": 57.4, "asymmetry": 0.03, "Vzz_axis": "towards a neighbouring Pt", "isotope": "79Br", "quadrupole_coupling_size_MHz": 428, "highest_NQR_line_MHz": 214}, "Br4": {"Vzz_1e21_V_per_m2": 63.2, "asymmetry": 0.01, "Vzz_axis": "towards a neighbouring Pt", "isotope": "79Br", "quadrupole_coupling_size_MHz": 472, "highest_NQR_line_MHz": 236}}}, "structure": {"cell": {"a": 8.271, "b": 6.841, "c": 13.307, "beta": 114.57}, "sites": [["N", "2a", 0, 0.0296, 0], ["N", "2a", 0.0031, 0.3629, 0.1012], ["H", "2a", 0.1138, 0.3743, 0.4048], ["H", "2a", 0.1228, 0.2272, 0.7498], ["H", "2a", 0.4196, 0.2393, 0.5205], ["H", "2a", 0.4243, 0.3512, 0.7782], ["H", "2a", 0.4454, 0.0683, 0.1212], ["H", "2a", 0.4473, 0.3346, 0.1936], ["H", "2a", 0.8505, 0.1905, 0.3976], ["H", "2a", 0.8565, 0.4183, 0.6306], ["Pt", "2a", 0.7925, 0.1954, -0.0004], ["C", "2a", 0.1329, 0.2388, 0.4504], ["C", "2a", 0.1394, 0.3633, 0.7137], ["C", "2a", 0.1628, 0.1053, 0.0626], ["C", "2a", 0.1645, 0.2897, 0.1176], ["C", "2a", 0.3004, 0.1648, 0.5144], ["C", "2a", 0.3056, 0.4331, 0.7298], ["C", "2a", 0.3155, 0.0088, 0.0712], ["C", "2a", 0.3185, 0.391, 0.182], ["C", "2a", 0.9841, 0.1381, 0.4453], ["C", "2a", 0.9895, 0.4684, 0.6479], ["Br", "2a", 0.5548, 0.0202, 0.3755], ["Br", "2a", 0.5612, 0.4082, 0.0115], ["Br", "2a", 0.7921, 0.3794, 0.8374], ["Br", "2a", 0.8045, 0.0117, 0.1629]], "relaxed_in": "r²SCAN+rVV10", "starting_structure": "a measured one from the Crystallography Open Database"}, "ground_state": {"method": "r²SCAN+rVV10", "program": "dft", "energy_above_hull_meV_per_atom": 223, "magnetic_order": "none"}, "notes_on_the_results": {"notes": ["In 10²¹ V/m², Vzz comes out as +6.21 (asymmetry 0.36) at Pt. That isn't given as a value, since it's what is left of large parts that cancel, on which our codes have disagreed.", "By Löwdin's projections, Br1's p orbital along the axis of Vzz holds 1.47 electrons, and the two across it 1.96 each on average; Br2's p orbital along the axis of Vzz holds 1.47 electrons, and the two across it 1.96 each on average; Br4's p orbital along the axis of Vzz holds 1.43 electrons, and the two across it 1.97 each on average. These counts move charge from anions to cations, so they compare only between sites with like neighbours, and to about 0.03 electron. In our tests such counts followed large changes of a gradient, but not always those of about 10%.", "Where the asymmetry is near 1, Vzz's sign and axis say little."]}, "run_times": {"this_property": ["r²SCAN+rVV10 single point with electric field gradients (50 atoms, 60 k-points): 31 s on 16 vCPUs (AMD EPYC).", "r²SCAN+rVV10 single point (50 atoms, 60 k-points): 46 s on 16 vCPUs (AMD EPYC).", "Together these used 21 vCPU-minutes."]}}